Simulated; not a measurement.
{"formula": "La6NiAu2N", "space_group": "P2_1/c", "property": "orbital make-up of the electronic states", "method": {"name": "r²SCAN, with Löwdin's projections of the states", "program": "our DFT code", "known_error": "In our tests on 61 crystals, our DFT code and VASP agreed within 0.05 eV on a centre and 1 point on a share nine times in ten, but another choice of orbitals often changes a share by 10 to 60% of itself, and typically moves a centre by 0.1 eV, or by 0.3 for an early metal's d and 0.7 for a metal's p."}, "notes": ["Our DFT code projects the states on free atoms' orbitals, made orthogonal by Löwdin's method, and our own script averages over energy, so counts and shares are approximate.", "A shell's centre is the mean energy of the middle 80% of its filled states, over all its element's atoms, and its marks are the means around their 10% and 90% points. Its count includes its share of the bonds, so a formally empty shell has one too.", "What a shell has below the lowest energy that is counted, as in the 2s bands of N, O and F, is left out, so its count can be short.", "Energies are from the Fermi level, and states are counted down to −12 eV. A shell may have gaps between its marks, so its centre is a mean and needn't be a level. Weight in a distant band can pull a mark far out, and the centre too.", "Densities of states are of both spins, and are converged to about 5%, except beside narrow peaks and in dips. Those at the Fermi level are averaged over about 0.1 eV, so beside a steep edge they take in its tail.", "The rest of the states lies in shells that aren't named, such as most elements' outer s, or in no orbital, as between the atoms. Most metals' empty p shells aren't projected on, so their neighbours' counts and shares take in part of that weight.", "The d shell of La is wide enough to take in part of the neighbours' states, so its weight in the filled states and at the Fermi level can be too high.", "The f shell of La is empty in the free atom, so its count is mixed in from other states, and its weight in the filled states and at the Fermi level depends much on the projection.", "These states are calculated without spin–orbit coupling, which would split Au 5d."], "values": {"filled_shells": {"La 5d": {"electrons_per_atom": 2.1, "centre_eV": -1.72, "lower_mark_eV": -4.5, "upper_mark_eV": -0.2}, "La 4f": {"electrons_per_atom": 0.2, "centre_eV": -1.81, "lower_mark_eV": -4.5, "upper_mark_eV": -0.2}, "Ni 3d": {"electrons_per_atom": 8.9, "centre_eV": -2.19, "lower_mark_eV": -2.4, "upper_mark_eV": -1.9}, "Au 5d": {"electrons_per_atom": 9.5, "centre_eV": -4.98, "lower_mark_eV": -5.1, "upper_mark_eV": -4.8}, "N 2p": {"electrons_per_atom": 3.9, "centre_eV": -3.13, "lower_mark_eV": -3.6, "upper_mark_eV": -1.8}}, "states_at_the_fermi_level_per_eV_per_atom": 0.79, "mean_states_per_eV_per_atom_in_ranges_from_the_fermi_level": {"−1.5 to 0 eV": 0.72, "−0.3 to 0 eV": 1.01, "0 to 0.3 eV": 0.79, "0 to 1.5 eV": 1.19}, "shares_at_the_fermi_level_percent": {"La 5d": 73, "La 4f": 6, "Ni 3d": 3, "Au 5d": 2, "N 2p": 1, "the rest": 15}, "states_at_the_fermi_level_per_eV_per_atom_of_its_element": {"La 5d": 0.96, "La 4f": 0.083, "Ni 3d": 0.24, "Au 5d": 0.061, "N 2p": 0.085}}, "structure": {"cell": {"a": 6.948, "b": 7.527, "c": 12.522, "beta": 122.37}, "sites": [["La", "4e", 0.1423, 0.0293, 0.2673], ["La", "4e", 0.2559, 0.6827, 0.0608], ["La", "4e", 0.3782, 0.2086, 0.0559], ["Ni", "2a", 0, 0, 0], ["Au", "4e", 0.3115, 0.0894, 0.7614], ["N", "2d", 0.5, 0, 0.5]], "relaxed_in": "r²SCAN", "starting_structure": "a calculated one from the Alexandria database"}, "ground_state": {"method": "r²SCAN", "program": "our DFT code", "energy_above_hull_meV_per_atom": 54, "magnetic_order": "none"}, "notes_on_the_results": {"notes": ["Within 1.5 eV of the Fermi level the density of states, per eV and atom and averaged over about 0.1 eV, is highest (1.42) at +1.10 eV. Within 1.5 eV of the Fermi level it is lowest (0.28) at the lower end of that range."]}, "run_times": {"this_property": ["Our DFT code, r²SCAN single point with density of states (20 atoms, 100 k-points, 630-point k-mesh for the density of states): 95 s on 16 vCPUs (AMD EPYC)."]}}